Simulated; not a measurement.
{"formula": "Zn2(O2)F4", "space_group": "C2/m", "property": "refractive index and optical absorption", "method": {"name": "r²SCAN+rVV10 by independent particles, moved to HSE06's gap, without excitons, local fields, phonons or spin–orbit coupling", "program": "dft", "known_error": "We have no test on magnets, and in our tests on 54 other crystals with direct gaps over 1.2 eV, it missed the refractive index measured below the gap by 3% on average."}, "notes": ["In a magnet one shift for all transitions is crude, and those within an ion's own shell, which colour many such crystals, are missing. Its magnetic order, with its orbitals, has less symmetry than the given structure, and so adds to any difference between polarisations. Domains, or warmth, would average that part out. Local fields would lower the index and the absorption most for light polarised perpendicular to its layers. In our tests on four layered semiconductors, that index less the one within the layers was 0.2 to 0.6 too high, so a large birefringence may be half the real one, and a small one many times too small or of the wrong sign.", "The onsets share the error of HSE06's gap. We have no test on such magnets, and in our tests on 44 magnetic insulators of 3d metals HSE06 missed the measured gap by 0.7 eV on average.", "The remaining notes are on the crystal's structure and ground state.", "Where the moments lie on non-metals, the gap in r²SCAN+rVV10 can be far narrower than a hybrid functional's.", "r²SCAN+rVV10 can choose the wrong magnetic order, or give one to a crystal that really has none."], "caution": "Some of these results are doubtful; see the notes after them.", "structure": {"cell": {"a": 5.39, "b": 3.105, "c": 12.178, "beta": 90.57}, "sites": [["Zn", "4i", 0.0047, 0, 0.1735], ["O", "4i", 0.0201, 0, 0.4517], ["F", "4i", 0.3268, 0, 0.747], ["F", "4i", 0.3361, 0, 0.0942]], "relaxed_in": "r²SCAN+rVV10", "starting_structure": "a calculated one from the Alexandria database"}, "values": {"refractive_index_at_long_wavelengths": 1.47, "electronic_permittivity": 2.17, "refractive_index_at_589_nm": 1.48, "refractive_index_at_589_nm_by_polarisation": {"at 38° from a": 1.45, "at 32° from b": 1.47, "at 21° from c": 1.52}, "birefringence_at_long_wavelengths": 0.066, "birefringence_at_589_nm": 0.068, "abbe_number": 65, "onset_of_direct_absorption_at_1_per_μm_eV": 4.82, "onset_above_band_gap_eV": 0.17, "onset_of_direct_absorption_at_10_per_μm_eV": 5.14, "direct_absorption_at_589_nm_per_μm": 0, "efficiency_of_an_ideal_solar_cell_0.5_μm_thick_by_direct_absorption_percent": 0.0}, "ground_state": {"method": "r²SCAN+rVV10", "program": "dft", "energy_above_hull_meV_per_atom": 76, "magnetic_order": "antiferromagnetic"}, "notes_on_the_results": {"notes": ["Every transition is moved up by 1.89 eV, which makes the least direct gap 4.82 eV, as in HSE06. The band gap in HSE06 is 4.65 eV, and without phonons nothing is absorbed between the two.", "The transition across r²SCAN+rVV10's least direct gap is weak: its Kane energy 2|p|²/m is 0.10 eV, as a mean over polarisations. No transition at that point up to 3.0 eV higher has a mean Kane energy of 1 eV.", "Some polarisation reaches 1 per μm at 4.82 eV, but from 5.60 to 6.62 eV none does, and only at 6.91 eV do they all. The first polarisation lies at 31° from b and the last at 27° from b, 58° apart. In between, the strongest absorption falls back to 0.14 per μm, at 5.66 eV.", "Up to 12 eV, the mean ε₂, smoothed by 0.1 eV, has peaks of 0.58 at 5.2 eV and 4.5 at 9.6 eV.", "A weaker band lies below the main absorption, and the onset at 1 per μm may be either's.", "The remaining notes are on the crystal's structure and ground state.", "In its magnetic order, a distortion strains the crystal by up to 0.2% and shifts atoms by up to 0.07 Å, which is averaged out in the structure that is given."]}, "run_times": {"this_property": ["HSE06 single point with band energies (16 atoms, 32 k-points, bands at 4 k-points, spin-polarised): 19 s on 16 vCPUs (AMD EPYC).", "r²SCAN+rVV10 single point with independent-particle optics (16 atoms, 192 k-points, 48-point k-mesh for the optics, 110 bands, k·p interpolation between the k-points, spin-polarised): 22 s on 16 vCPUs (AMD EPYC).", "r²SCAN+rVV10 single point with independent-particle optics (16 atoms, 192 k-points, 1 k-point for the optics, 25 empty bands, spin-polarised): 25 s on 16 vCPUs (AMD EPYC).", "Together these used 18 vCPU-minutes."]}}